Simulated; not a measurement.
{"formula": "Mg4In", "space_group": "I4/m", "property": "electric field gradients and quadrupole couplings", "method": {"name": "r²SCAN", "program": "dft", "known_error": "In our tests on 74 crystals, 83 quadrupole couplings of various elements lay typically 10% from the measured ones, and within 25% four times in five, though small ones can be far off."}, "notes": ["The gradients are for atoms at rest. Vzz is the tensor's principal value of largest size. A coupling is the size of eQVzz/h, for the isotope's tabulated quadrupole moment Q (Stone, IAEA, INDC(NDS)-0833, 2021).", "Spin–orbit coupling is left out, which can move the gradients at and beside In. In our tests it moved some heavy elements' by next to nothing, and Bi's in Bi₂Se₃ by over half."], "caution": "Some of these results are doubtful; see the notes after them.", "structure": {"cell": {"a": 7.062, "c": 4.504}, "sites": [["Mg", "8h", 0.1989, 0.398, 0], ["In", "2a", 0, 0, 0]], "relaxed_in": "r²SCAN", "starting_structure": "a calculated one from the Alexandria database"}, "values": {"sites": {"Mg": {"Vzz_1e21_V_per_m2": 0.24, "asymmetry": 0.87, "isotope": "25Mg", "quadrupole_coupling_size_MHz": 1.14, "highest_NQR_line_MHz": 0.308}, "In": {"Vzz_1e21_V_per_m2": -2.51, "asymmetry": 0.0, "Vzz_axis": "along c", "isotope": "115In", "quadrupole_coupling_size_MHz": 46.8, "highest_NQR_line_MHz": 7.8}}}, "ground_state": {"method": "r²SCAN", "program": "dft", "energy_above_hull_meV_per_atom": 18, "magnetic_order": "none"}, "notes_on_the_results": {"notes": ["By Löwdin's projections, In's p orbital along the axis of Vzz holds 1.23 electrons, and the two across it 1.23 each on average. These counts move charge from anions to cations, so they compare only between sites with like neighbours, and to about 0.03 electron. In our tests an imbalance of under 0.2 electron followed the gradient poorly.", "At Mg, a coarser mesh of k-points may change the gradient by up to a quarter, or by 0.04 × 10²¹ V/m² where it is small.", "Where the asymmetry is near 1, Vzz's sign and axis say little."]}, "run_times": {"this_property": ["r²SCAN single point with electric field gradients (5 atoms, 4,000 k-points): 8 s on 16 vCPUs (AMD EPYC).", "r²SCAN single point with electric field gradients (5 atoms, 2,048 k-points): 20 s on 4 vCPUs (AMD EPYC).", "r²SCAN single point (5 atoms, 768 k-points): 7 s on 4 vCPUs (AMD EPYC).", "Together these used 3.9 vCPU-minutes."]}}